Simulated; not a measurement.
{"material": "Lu2Pt", "space_group": "Pnma (62)", "method": "Plane-wave PAW DFT in our DFT code, on a perfect, fully ordered crystal, which may really be disordered, or stable only at another pressure or temperature. The main method, r²SCAN, relaxed it at 0 K within its space group, and searched its primitive cell for a lower electronic or magnetic state. Its Fermi surface is in r²SCAN, PBEsol, LAK (the meta-GGA of Lebeda, Aschebrock and Kümmel), HSE06 and r²SCAN with spin–orbit coupling, all from that structure and any moments, with no further search. Spin–orbit coupling is left out unless it's named. The interpolated bands were cut into sheets at a row of energies, for a thermal mean at 295 K, and Chambers's formula was summed over the electrons' semiclassical orbits on them, without magnetic breakdown. Except in any section on phonons, the scattering isn't calculated. Every state is assumed to have either the same mean free path λ or the same relaxation time, whose size then cancels from the weak-field Hall coefficient. In r²SCAN, PBEsol, LAK, HSE06 and r²SCAN with spin–orbit coupling the sheets are the program's coarser ones, since the run with the usual ones failed. The Hall tensors for assumed scattering in r²SCAN, PBEsol, LAK, HSE06 and r²SCAN with spin–orbit coupling, at 295 K, and any bands' parts of them, come instead from further runs, in which our own code summed the weak-field limit of Chambers's formula over the sheets' triangles, with no orbits. Those sheets were cut at the usual accuracy. In PBEsol that sum took a denser row of energies, since its terms change sharply with energy.", "definitions": "The Hall tensor R is that of E = (R B) × J, and is negative for electrons. Its mean is a third of its trace. The Hall density is 1/|eR|, from that mean, and counts the carriers only for a single round pocket. ρλ is the resistivity times an equal path, and its mean is that of the mean conductivity. The Hall mobility is the size of the mean R over the mean resistivity, so in an anisotropic metal it mixes directions. It's left out where the anisotropy is extreme, or puts it above the mobility for every choice of axes. The ballistic conductance is per area of the named plane. x lies along a, y in the plane of a and b, and z at right angles to both.", "tests": "Our tests, as shares of a Hall tensor's largest component (or of 0.5e-10 m³/C, if that is more), for assumed scattering: in the main method, finer meshes and sheets moved about 4,000 metals' tensors at 0 K by a median 0.3%, about one in 100 by over 10%, and the worst by 56%. Our own sum over the triangles stands in for the orbits where the usual sheets failed, where ρλ differs over tenfold between directions, or where the tensors at 0 and 295 K lie very far apart. In PBEsol, VASP with BoltzTraP2 repeated 131 cells of up to 8 atoms within a median 2.5% for equal paths and 5% for equal times, though a tenth were over about 20% off, and the worst 73%. The finer settings moved the mean transverse magnetoresistance at 100 T nm by a median 0.3% of itself and up to 20%, where it's over 0.001%. HSE06's k-mesh is twice as coarse as the others', and neither it nor the phonons' meshes were tested.", "lab_check": "Our Hall coefficients missed their lab check, which was fixed beforehand for equal paths. In 15 nonmagnetic compounds at room temperature, two of them silicides and none an aluminide, the main method's differed from the measured ones by a median 59%, with one sign wrong, and 5 of 14 elements' signs were wrong too. For equal times the compounds' differed by 57%, with no sign wrong. With the phonons' own scattering they differed by 39%, with no sign wrong, in the 14 that gave a value. Most of the measurements are of films or were read off figures, and three doubtful ones were left out. Other studies of three of our worst misses, which we looked for only afterwards, differ from those used by up to tenfold and lie nearer to ours, so these figures may overstate our errors up to twofold.", "series": ["The Lu–Pt system: Hall coefficients", "Crystals in Pnma with 4 Pt and 4+4 X in the primitive cell: Hall coefficients"], "doubts": ["Some of these results are doubtful; see the notes after them."], "with_the_phonons'_scattering": "Its phonons weren't calculated, so its stability is unchecked too.", "Hall_coefficient_at_295_K_for_assumed_scattering_1e-10_m3_C": {"r²SCAN": {"equal_mean_free_paths": {"field along b": -1.13, "field along c": 0.828, "mean": -0.478}, "equal_relaxation_times": {"field along a": -2.45, "field along b": 2.86, "field along c": -0.61, "mean": -0.067}}, "PBEsol": {"equal_mean_free_paths": {"field along a": -0.515, "field along b": -0.639, "field along c": 0.39, "mean": -0.255}, "equal_relaxation_times": {"field along a": -1.11, "field along b": 1.51, "field along c": -1.16, "mean": -0.253}}, "LAK": {"equal_mean_free_paths": {"field along a": -1.33, "field along b": -0.675, "field along c": 1.65, "mean": -0.117}, "equal_relaxation_times": {"field along a": -2.85, "field along b": 5.0, "field along c": 0.066, "mean": 0.738}}, "HSE06": {"equal_mean_free_paths": {"field along a": -0.363, "field along b": -2.72, "field along c": 1.3, "mean": -0.595}, "equal_relaxation_times": {"field along a": -1.44, "field along b": 5.23, "field along c": -0.09, "mean": 1.24}}, "r²SCAN with spin–orbit coupling": {"equal_mean_free_paths": {"field along a": 0.347, "field along b": -6.6, "field along c": 0.306, "mean": -1.98}, "equal_relaxation_times": {"field along a": 0.347, "field along b": -5.77, "field along c": -1.31, "mean": -2.25}}}, "its_mean_for_equal_paths": {"sign": "All 5 methods with a value have it negative, though they share that assumption.", "range_across_methods_1e-10_m3_C": 1.86, "as_percent_of_their_mean_size": 270.0, "equal_times_give_the_opposite_sign_in": ["LAK", "HSE06"]}, "from_that_mean": {"r²SCAN": {"sign": "as of electrons", "Hall_density_1e22_per_cm3": 13.1, "Hall_density_per_atom": 3.02, "Hall_mobility_for_each_nm_of_path_cm2_V_s": 0.214}, "PBEsol": {"sign": "as of electrons", "Hall_density_1e22_per_cm3": 24.5, "Hall_density_per_atom": 5.66, "Hall_mobility_for_each_nm_of_path_cm2_V_s": 0.117}, "r²SCAN with spin–orbit coupling": {"sign": "as of electrons", "Hall_density_1e22_per_cm3": 3.15, "Hall_density_per_atom": 0.728, "Hall_mobility_for_each_nm_of_path_cm2_V_s": 0.744}}, "by_band_in_r²SCAN_for_equal_paths": {"about": "The bands near the Fermi level, upwards in energy, but for those with next to no part. Two that a screw axis sticks together on a face of the zone count as one.", "bands": [{"percent_of_the_conductivity": 2.7, "part_of_the_mean_Hall_coefficient_1e-10_m3_C": 0.979}, {"percent_of_the_conductivity": 47.2, "part_of_the_mean_Hall_coefficient_1e-10_m3_C": 5.14}, {"percent_of_the_conductivity": 50.1, "part_of_the_mean_Hall_coefficient_1e-10_m3_C": -6.59}, {"percent_of_the_conductivity": 0.0, "part_of_the_mean_Hall_coefficient_1e-10_m3_C": -0.008}]}, "magnetoresistance": {"about": "The rise of the resistivity in a field, in % and to no finer than 0.001, for equal paths. It depends only on the field times the path. A mean is over fields and currents along x, y and z. These values have no lab check.", "transverse_mean": {"r²SCAN": {"100 T nm": 2.8, "1000 T nm": 62.0}, "PBEsol": {"100 T nm": 2.7, "1000 T nm": 61.0}, "LAK": {"100 T nm": 3.0, "1000 T nm": 68.0}, "HSE06": {"100 T nm": 2.9, "1000 T nm": 64.0}, "r²SCAN with spin–orbit coupling": {"100 T nm": 2.6, "1000 T nm": 74.0}}, "longitudinal_mean": {"r²SCAN": {"100 T nm": 1.3, "1000 T nm": 23.0}, "PBEsol": {"100 T nm": 1.3, "1000 T nm": 23.0}, "LAK": {"100 T nm": 1.6, "1000 T nm": 25.0}, "HSE06": {"100 T nm": 1.5, "1000 T nm": 24.0}, "r²SCAN with spin–orbit coupling": {"100 T nm": 0.91, "1000 T nm": 18.0}}, "in_r²SCAN_at_100_T_nm": {"field along x": {"current along x": 2.3, "current along y": 2.5, "current along z": 4.3}, "field along y": {"current along x": 3.0, "current along y": 0.72, "current along z": 2.3}, "field along z": {"current along x": 3.4, "current along y": 1.4, "current along z": 1.0}}}, "Fermi_surface": {"r²SCAN": {"rho_lambda_1e-16_ohm_m2": {"along a": 41.2, "along b": 15.2, "along c": 22.6, "mean": 22.3}, "mean_speed_1e5_m_s": 2.76, "ballistic_conductance_1e15_S_m2": {"(001)": 0.343, "(100)": 0.23, "(010)": 0.434, "(110)": 0.383, "(101)": 0.272, "(011)": 0.406, "(111)": 0.37}}, "PBEsol": {"rho_lambda_1e-16_ohm_m2": {"along a": 40.0, "along b": 14.6, "along c": 22.6, "mean": 21.8}, "mean_speed_1e5_m_s": 2.67, "ballistic_conductance_1e15_S_m2": {"(001)": 0.345, "(100)": 0.238, "(010)": 0.447, "(110)": 0.393, "(101)": 0.274, "(011)": 0.418, "(111)": 0.381}}, "LAK": {"rho_lambda_1e-16_ohm_m2": {"along a": 42.1, "along b": 16.1, "along c": 22.3, "mean": 23.0}, "mean_speed_1e5_m_s": 2.76, "ballistic_conductance_1e15_S_m2": {"(001)": 0.342, "(100)": 0.224, "(010)": 0.415, "(110)": 0.366, "(101)": 0.272, "(011)": 0.389, "(111)": 0.355}}, "HSE06": {"rho_lambda_1e-16_ohm_m2": {"along a": 40.9, "along b": 15.4, "along c": 23.6, "mean": 22.8}, "mean_speed_1e5_m_s": 3.21, "ballistic_conductance_1e15_S_m2": {"(001)": 0.332, "(100)": 0.227, "(010)": 0.428, "(110)": 0.377, "(101)": 0.268, "(011)": 0.398, "(111)": 0.364}}, "r²SCAN with spin–orbit coupling": {"rho_lambda_1e-16_ohm_m2": {"along a": 43.8, "along b": 16.7, "along c": 33.3, "mean": 26.6}, "mean_speed_1e5_m_s": 2.24, "ballistic_conductance_1e15_S_m2": {"(001)": 0.252, "(100)": 0.205, "(010)": 0.378, "(110)": 0.337, "(101)": 0.217, "(011)": 0.35, "(111)": 0.321}}}, "at_0_K": {"Hall_coefficient_1e-10_m3_C": {"r²SCAN": {"equal_mean_free_paths": {"field along b": 0.668}, "equal_relaxation_times": {"field along a": -3.22, "field along b": 7.41, "field along c": -0.372, "mean": 1.27}}}, "largest_change_of_a_component_with_finer_meshes_and_sheets_in_r²SCAN": {"equal_mean_free_paths": {"1e-10_m3_C": 0.14, "percent_of_the_largest_component": 4.9}, "equal_relaxation_times": {"1e-10_m3_C": 0.018, "percent_of_the_largest_component": 0.2}}}, "copper_calculated_likewise": {"Hall_coefficient_at_295_K_1e-10_m3_C": {"with_the_phonons'_scattering": {"r²SCAN": -0.399, "PBEsol": -0.389, "RPBE": -0.477}, "equal_mean_free_paths": {"r²SCAN": -0.357, "PBEsol": -0.358, "LAK": -0.35, "HSE06": -0.375}, "equal_relaxation_times": {"r²SCAN": -0.452, "PBEsol": -0.453, "LAK": -0.444, "HSE06": -0.472}}, "transverse_magnetoresistance_at_100_T_nm_percent": {"r²SCAN": 0.027, "PBEsol": 0.027, "LAK": 0.027, "HSE06": 0.028}}, "structure_in_r²SCAN": {"conventional_cell": {"lengths_A": [6.9564, 4.6566, 8.5579], "angles_deg": [90.0, 90.0, 90.0]}, "primitive_vectors_A": [[6.9564, 0.0, 0.0], [0.0, 4.6566, 0.0], [0.0, 0.0, 8.5579]], "fractional_sites": [["Lu", 0.0114, 0.25, 0.1685], ["Lu", 0.4886, 0.75, 0.6685], ["Lu", 0.9886, 0.75, 0.8315], ["Lu", 0.5114, 0.25, 0.3315], ["Lu", 0.1445, 0.25, 0.5781], ["Lu", 0.3555, 0.75, 0.0781], ["Lu", 0.8555, 0.75, 0.4219], ["Lu", 0.6445, 0.25, 0.9219], ["Pt", 0.2417, 0.25, 0.9033], ["Pt", 0.2583, 0.75, 0.4033], ["Pt", 0.7583, 0.75, 0.0967], ["Pt", 0.7417, 0.25, 0.5967]]}, "notes_on_the_results": {"doubts": ["In HSE06 the program warned of a possible lower state, with a gap or unpaired spins, though true metals can get that warning too. None was searched for.", "For a field along at least one axis, the Hall coefficient's sign depends on the scattering.", "In r²SCAN its bands' parts of the mean Hall coefficient for equal paths nearly cancel, so unequal scattering could change even its sign.", "In r²SCAN its ρλ differs 2.7-fold between directions, so a polycrystal's Hall coefficient can lie far from this mean.", "In r²SCAN the Hall tensor's terms change sharply with energy, which our row of energies may not resolve, so at 295 K it may be 10% off or more."]}, "run_times": ["r²SCAN relaxation of the crystal, with a search for lower electronic states, in our DFT code (12 atoms): 662 s on 32 vCPUs (AMD EPYC 9755).", "r²SCAN Fermi sheets at 295 K, with their orbits in a magnetic field, in our DFT code, in which at least one calculation stopped for want of memory: 266 s on 16 vCPUs (AMD EPYC).", "r²SCAN Fermi sheets at 295 K, with their orbits in a magnetic field, in our DFT code (12 atoms): 170 s on 16 vCPUs (Intel Xeon).", "r²SCAN Fermi sheets at 0 K, with their orbits in a magnetic field, in our DFT code, 2 runs (12 atoms): 61 to 160 s each on 16 vCPUs (AMD EPYC).", "PBEsol Fermi sheets at 295 K, with their orbits in a magnetic field, in our DFT code, in which at least one calculation stopped for want of memory: 240 s on 16 vCPUs (AMD EPYC).", "PBEsol Fermi sheets at 295 K, with their orbits in a magnetic field, in our DFT code (12 atoms): 83 s on 16 vCPUs (AMD EPYC).", "LAK Fermi sheets at 295 K, with their orbits in a magnetic field, in our DFT code, in which at least one calculation stopped for want of memory: 1,048 s on 16 vCPUs (Intel Xeon).", "LAK Fermi sheets at 295 K, with their orbits in a magnetic field, in our DFT code (12 atoms): 72 s on 16 vCPUs (AMD EPYC).", "HSE06 Fermi sheets at 295 K, with their orbits in a magnetic field, in our DFT code, in which at least one calculation stopped for want of memory: 1,178 s on 16 vCPUs (Intel Xeon).", "HSE06 Fermi sheets at 295 K, with their orbits in a magnetic field, in our DFT code (12 atoms): 137 s on 16 vCPUs (AMD EPYC).", "r²SCAN with spin–orbit coupling Fermi sheets at 295 K, with their orbits in a magnetic field, in our DFT code, in which at least one calculation stopped for want of memory: 1,000 s on 16 vCPUs (Intel Xeon).", "r²SCAN with spin–orbit coupling Fermi sheets at 295 K, with their orbits in a magnetic field, in our DFT code (12 atoms): 245 s on 16 vCPUs (Intel Xeon).", "r²SCAN Fermi sheets at 295 K, for the sum over their triangles, in our DFT code (12 atoms): 660 s on 16 vCPUs (AMD EPYC).", "PBEsol Fermi sheets at 295 K, for the sum over their triangles, in our DFT code, 2 runs (12 atoms): 1,244 to 1,540 s each on 16 vCPUs (AMD EPYC, Intel Xeon).", "LAK Fermi sheets at 295 K, for the sum over their triangles, in our DFT code (12 atoms): 1,291 s on 16 vCPUs (Intel Xeon).", "HSE06 Fermi sheets at 295 K, for the sum over their triangles, in our DFT code (12 atoms): 1,000 s on 16 vCPUs (AMD EPYC).", "r²SCAN with spin–orbit coupling Fermi sheets at 295 K, for the sum over their triangles, in our DFT code, in which at least one calculation stopped for want of memory: 497 s on 16 vCPUs (Intel Xeon).", "r²SCAN with spin–orbit coupling Fermi sheets at 295 K, for the sum over their triangles, in our DFT code (12 atoms): 1,147 s on 32 vCPUs (AMD EPYC)."]}